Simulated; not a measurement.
{"formula": "NbRhSi", "space_group": "Pnma", "property": "surface energy and work function", "of": {"face": "(2 1 0)", "termination": "Si, with Nb at 0.22 Å beneath it as cut"}, "method": {"name": "r²SCAN on a slab", "program": "dft", "known_error": "In our r²SCAN tests, work functions were 0.2 eV too low on average and up to 0.7 (37 faces of 16 crystals), and five elements' mean surface energies within 21% of measurement; compounds' are untested."}, "notes": ["The surface stress is rough: in our test on one face of a metal, it went from 0.8 to 1.9 N/m with the mesh and the thickness.", "The slab is bare and stoichiometric. A learned potential (PET-OMat) chose its cut and starting positions, from which r²SCAN relaxed it. A reconstruction may have been missed, and no other thickness was tried."], "values": {"surface_energy_J_per_m2": 2.42, "work_function_eV": 4.63, "tensile_surface_stress_averaged_over_directions_N_per_m": 2.8, "outer_atoms_move_out_from_slab_middle_A": {"Si": 0.01}}, "structure": {"cell": {"a": 6.413, "b": 3.747, "c": 7.306}, "sites": [["Nb", "4c", 0.025, 0.25, 0.1736], ["Rh", "4c", 0.1444, 0.25, 0.563], ["Si", "4c", 0.2693, 0.25, 0.8758]], "relaxed_in": "r²SCAN", "starting_structure": "a measured one from the Crystallography Open Database", "slab": {"atoms": 60, "thickness_A": 12.2, "surface_cell": {"a": 7.31, "b": 9.86, "gamma": 90.0}}}, "ground_state": {"method": "r²SCAN", "program": "dft", "energy_above_hull_meV_per_atom": 0, "magnetic_order": "none"}, "notes_on_the_results": {"notes": ["The cut breaks 16.7 Nb–Rh (2.90 to 2.99 Å), 11.1 Nb–Si (2.68 to 2.73 Å), 11.1 Rh–Si (2.38 to 2.45 Å), 8.3 Nb–Nb (3.17 to 3.40 Å) and 2.8 Rh–Rh (2.79 Å) bonds per nm², for the two new faces together."]}, "run_times": {"this_property": ["The learned potential PET-OMat, first guess at the structure, which DFT may not use (12 atoms): 10 s on 4 vCPUs (AMD EPYC).", "The learned potential PET-OMat, screening and relaxations of candidate slabs, 3 runs (at most 112 atoms): from 37 s (1 face) to 2.5 min (13 faces) on 16 vCPUs (Intel Xeon), summing to 3.9 min.", "r²SCAN relaxation in a fixed cell, 5 runs (cell with vacuum): from 30 s (24 atoms, 60 k-points, 5 steps) to 89 s (48 atoms, 25 k-points, 7 steps) on 16 vCPUs (AMD EPYC), summing to 4.5 min.", "r²SCAN single point, 9 runs: from 13 s (12 atoms, 1,215 k-points) to 2.4 min (48 atoms, 64 k-points, cell with vacuum) on 16 vCPUs (AMD EPYC), summing to 7.1 min.", "Together these used 4.2 vCPU-hours.", "These runs were for 5 cuts of its faces together."]}}